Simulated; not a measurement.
{"formula": "Rb2Mo(IO3)6", "space_group": "R-3", "property": "refractive index and optical absorption", "method": {"name": "r²SCAN by independent particles, moved to HSE06's gap, without excitons, local fields, phonons or spin–orbit coupling", "program": "dft", "known_error": "We have no test on magnets, and in our tests on 54 other crystals with direct gaps over 1.2 eV, it missed the refractive index measured below the gap by 3% on average."}, "notes": ["Spin–orbit coupling, which is left out, may change the gap and this spectrum.", "The onsets share the error of HSE06's gap. In our one test on a magnet of a 4d or 5d metal HSE06's gap was about 2 eV wider than the measured one, and in 44 magnetic insulators of 3d metals it missed by 0.7 eV on average.", "The remaining notes are on the crystal's structure and ground state.", "r²SCAN can choose the wrong magnetic order, or give one to a crystal that really has none."], "caution": "Some of these results are doubtful; see the notes after them.", "values": {"refractive_index_at_long_wavelengths": 2.04, "electronic_permittivity": 4.15, "refractive_index_at_589_nm": 2.12, "refractive_index_at_589_nm_by_polarisation": {"across c": 2.13, "along c": 2.1}, "birefringence_at_long_wavelengths": 0.01, "birefringence_at_589_nm": 0.025, "abbe_number": null, "onset_of_direct_absorption_at_1_per_μm_eV": 2.65, "onset_above_band_gap_eV": 0.72, "onset_of_direct_absorption_at_10_per_μm_eV": 2.97, "direct_absorption_at_589_nm_per_μm": 0, "efficiency_of_an_ideal_solar_cell_0.5_μm_thick_by_direct_absorption_percent": 5.5}, "structure": {"cell": {"a": 11.508, "c": 11.505}, "sites": [["Rb", "6c", 0, 0, 0.3329], ["Mo", "3a", 0, 0, 0], ["I", "18f", 0.0182, 0.4063, 0.7772], ["O", "18f", 0.0467, 0.5739, 0.3599], ["O", "18f", 0.0663, 0.5413, 0.122], ["O", "18f", 0.074, 0.1612, 0.1048]], "relaxed_in": "r²SCAN", "starting_structure": "a measured one from the Crystallography Open Database"}, "ground_state": {"method": "r²SCAN", "program": "dft", "energy_above_hull_meV_per_atom": 57, "magnetic_order": "antiferromagnetic"}, "notes_on_the_results": {"notes": ["Every transition is moved up by 1.29 eV, which makes the least direct gap 1.93 eV, as in HSE06. That is also its band gap.", "The transition across r²SCAN's least direct gap is forbidden or nearly so: its Kane energy 2|p|²/m is under 0.01 eV. No transition at that point up to 3.0 eV higher has a mean Kane energy of 1 eV.", "Direct absorption that is under 1 per μm, but can still matter in a thick piece, begins at the least direct gap of 1.93 eV.", "Some polarisation reaches 1 per μm at 1.94 eV, and each has done so by 2.65 eV. But they don't all reach it at once until 2.93 eV. By axis, it is first reached at 2.65 eV across c and 1.94 eV along c.", "Up to 9 eV, the mean ε₂, smoothed by 0.1 eV, has peaks of 1.2 at 3.0 eV, 1.0 at 3.5 eV, 0.90 at 4.0 eV and 5.2 at 7.0 eV.", "The mean index rises by 0.0845 from 656 to 486 nm, for an Abbe number of 13.3, which doesn't count, since the crystal absorbs at or near those wavelengths.", "Sunlight (AM1.5G) offers 16.2 mA/cm² above the band gap of 1.93 eV, of which a film 500 nm thick on a mirror, with no reflection at its front, absorbs 3.8. With only the radiative loss of a perfect absorber with that gap, a film's efficiency would be 5.5%. That is as uncertain as the absorption near the edge.", "The shift exceeds the gap that it corrects, so the strength of the absorption near the edge is uncertain. Where that absorption is strong, the index is uncertain too, even at long wavelengths. In a magnet one shift for all transitions is crude, and those within an ion's own shell, which colour many such crystals, are missing. If p, d or f levels of I form a band edge, spin–orbit coupling mixes them, which can brighten a weak or forbidden transition, though not one that parity forbids, and can shrink the spread between polarisations.", "The remaining notes are on the crystal's structure and ground state.", "Without a U, the gap in r²SCAN of a compound with moments on an open d shell can be several times too narrow."]}, "run_times": {"this_property": ["HSE06 single point with band energies (54 atoms, 2×2×2 k-mesh, bands at 1 k-point, spin-polarised): 51 s on 32 vCPUs (AMD EPYC).", "r²SCAN single point with independent-particle optics (54 atoms, 50 k-points, 430 bands, k·p interpolation between the k-points, spin-polarised): 2.3 min on 16 vCPUs (AMD EPYC).", "r²SCAN single point with independent-particle optics (54 atoms, 50 k-points, 1 k-point for the optics, 81 empty bands, spin-polarised): 1.9 min on 16 vCPUs (AMD EPYC).", "Together these used 95 vCPU-minutes."]}}